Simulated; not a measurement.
{"material": "amorphous SiO₂/largely crystalline HfO₂ with an oxide layer of 75% Sc and 25% Gd", "family": "dipole layers between amorphous silica and largely crystalline hafnia", "design": {"dopant": "Sc", "codopant": "Gd", "share": 25}, "added_cations_1e14_per_cm2": {"Gd": 1.81, "Sc": 5.44}, "method": "Learned potentials made this structure. NEP89 quenched the two films, and PET-MAD relaxed them, and then, with every mass set to 25 u, melted the middle of the stack at 5000 K, held it at 3200 K for 4.5 ps, cooled it to 1400 K in 9 ps and then to 100 K, and relaxed it. r²SCAN in VASP at 420 eV (PAW, Γ point, dipole correction) then relaxed it for up to 12 steps, towards 0.12 eV/Å. Atoms tagged 0 stayed where the potentials put them, and those tagged 2 moved as one body. A threshold shift is the vacuum step of a blank, which is the same stack with a layer of HfO₂, less this stack's. The learned potential is poor for open 4f shells, so it melted Y in place of Gd, and only the DFT relaxation tells the two apart. There Gd is trivalent, with its 4f electrons held in the core, so their levels are left out of the gap. Our DFT code has no PAW file of Eu, Gd or Yb with 4f in the core, so VASP calculated these cells. The undoped ones are our DFT code's.", "check_against_measurements": "This method missed its check: for six elements, differences between mean shifts were 0.32 V off, where 0.25 was allowed and predicting no change gives 0.44. That supports a large change's direction, and not its size. The other quantities are unchecked. Measured with Gd alone, in other stacks: about −0.35 V from a cap of unknown dose, though +0.11 V without the gate's silicon overlayer (Caraveo-Frescas et al., Applied Physics Letters, 2012). Measured with Sc alone, in other stacks: −0.05 V for a whole film of its oxide, with fixed charge taken out (Adachi et al., ECS Transactions 11(4), 157, 2007).", "limits": "There is no silicon channel, gate metal or fixed charge, and the layer was put at the interface by hand. The potentials have no explicit long-range electrostatics. PET-MAD's energies favour large dipoles more than r²SCAN's do, so it probably exaggerates differences between layers. The slab's free faces can set its gap. The melt's height is fixed by an assumed volume for each oxide, which the added thickness mostly repeats.", "note": "This is one small glass. Its step scatters from glass to glass by 0.6 to 1.2 V, depending on the layer, so only the mean of many is a prediction. A state's shares are of its weight inside VASP's PAW spheres, and another division would give other shares.", "zero_of_the_shifts": "The blank only adds HfO₂ to HfO₂, which should shift nothing, yet its vacuum step lies 0.26 ± 0.05 V from that of the stack with no layer, for an unknown cause. So the zero of these shifts is unsure by about that much, and those from the blank were mostly more negative than the measured ones.", "threshold_shift_of_all_cells_V": {"mean": -0.302, "standard_error": 0.073, "cells": 128, "mean_from_the_stack_with_no_layer": -0.037}, "r2SCAN": {"vacuum_step_hafnia_less_silica_eV": -1.591, "slab_gap_eV": 4.08, "highest_filled_state_shares": {"O": 0.95, "Si": 0.0, "Hf": 0.02, "Sc": 0.02, "Gd": 0.0}, "lowest_empty_state_shares": {"O": 0.14, "Si": 0.0, "Hf": 0.85, "Sc": 0.0, "Gd": 0.0}, "threshold_shift_V": 0.196, "largest_force_left_eV_per_angstrom": 0.084, "dopants": {"Gd": {"effective_coordination_number": 4.5, "oxygen_bond_angstrom": 2.248, "share_of_its_oxygens_on_Si": 0.2, "share_of_its_oxygens_on_Hf": 0.6}, "Sc": {"effective_coordination_number": 4.74, "oxygen_bond_angstrom": 2.093, "share_of_its_oxygens_on_Si": 0.5, "share_of_its_oxygens_on_Hf": 0.5}}, "Si_O_Si_bridges": 41, "oxygens_on_one_Si": 14, "O_O_bonds": 0}, "structure_from_the_learned_potentials": {"cell_angstrom": [10.5, 10.5, 29.0], "elements": "O O Si O Si O O O O O Si Si O O O O O O O Si O O Si O O O O O Si O O O O Si O Si O Si O O Si O O O Si O O O Si O Si Si Si Si Si O O O O O O O O O Si Si Si Si O Si O Si O O O Hf O O O O O O O Hf Hf O O O O O Hf Hf O O O O O O Hf Hf O O Hf O Hf O O Hf Hf O Hf Hf O O Hf O Hf O O Hf O O O O O O Hf O Hf O O Hf O O O Hf O Hf Hf O O Hf Hf O Sc O Sc O O Sc O O O O O O O Sc O Gd O Gd Sc Sc", "tags": "11101100100001111100010011001010101110101001101101000000001100000111111121221212111222211121221111211111122112211222122221212222112211121122211211111111111111111111", "positions_angstrom": [[2.547, 3.668, 11.963], [10.183, 4.639, 9.502], [1.309, 0.691, 9.342], [2.556, 7.418, 8.752], [1.791, 2.251, 11.879], [4.929, 2.698, 14.11], [2.048, 0.667, 7.925], [3.734, 3.728, 5.991], [10.376, 1.422, 9.093], [0.396, 8.59, 7.707], [4.088, 7.032, 8.401], [5.14, 9.681, 6.872], [4.251, 5.845, 7.314], [5.126, 4.527, 11.447], [5.946, 1.846, 11.299], [9.167, 1.75, 13.811], [0.209, 7.279, 9.92], [0.651, 5.513, 11.768], [7.866, 5.01, 7.602], [4.957, 4.532, 6.676], [5.914, 10.472, 8.074], [8.368, 10.397, 9.099], [1.022, 4.642, 8.565], [4.654, 8.32, 7.611], [0.205, 2.58, 11.941], [6.296, 9.578, 10.372], [7.579, 8.41, 7.903], [7.849, 2.363, 8.341], [9.419, 2.742, 15.135], [9.134, 9.117, 5.83], [10.122, 0.008, 12.33], [1.551, 3.405, 7.653], [7.085, 4.031, 10.008], [1.189, 8.236, 9.055], [7.267, 10.298, 12.618], [10.086, 5.917, 10.552], [4.608, 10.311, 12.309], [7.139, 3.821, 8.421], [3.195, 6.24, 11.755], [9.204, 5.132, 5.459], [2.148, 5.078, 11.305], [6.347, 9.361, 5.797], [3.873, 10.435, 6.199], [2.195, 4.937, 9.664], [6.054, 0.199, 11.613], [7.524, 7.031, 5.716], [5.492, 7.11, 12.362], [8.544, 1.741, 10.922], [2.306, 0.413, 6.341], [1.333, 9.636, 9.853], [7.704, 5.474, 6.054], [7.001, 9.549, 8.897], [0.225, 5.644, 5.847], [2.143, 3.384, 6.111], [7.676, 8.526, 6.277], [5.615, 3.677, 7.892], [6.231, 4.824, 5.647], [2.024, 1.841, 5.608], [4.888, 6.651, 9.759], [2.116, 1.533, 10.461], [0.423, 7.21, 5.391], [0.58, 5.734, 7.44], [1.295, 9.807, 5.675], [1.266, 4.502, 5.282], [0.193, 8.676, 6.115], [4.59, 3.085, 15.633], [4.816, 6.106, 11.314], [8.771, 1.429, 9.324], [8.699, 6.123, 11.25], [9.497, 1.527, 12.209], [7.387, 3.824, 12.601], [6.398, 3.469, 11.388], [9.204, 6.914, 21.883], [0.085, 3.14, 18.982], [7.455, 9.666, 23.657], [5.708, 8.378, 23.277], [2.465, 7.893, 18.436], [2.209, 4.394, 21.693], [2.4, 2.2, 18.506], [3.959, 1.984, 23.716], [0.249, 1.884, 15.794], [3.944, 10.485, 19.902], [5.244, 2.372, 19.164], [9.211, 3.135, 23.281], [0.456, 0.55, 22.183], [5.713, 4.386, 21.697], [0.46, 1.984, 23.71], [6.182, 0.019, 17.77], [0.478, 0.404, 19.983], [7.458, 0.396, 20.051], [9.206, 8.378, 23.276], [9.215, 9.607, 19.511], [3.952, 9.668, 23.651], [7.456, 7.226, 23.704], [5.665, 2.422, 16.716], [5.432, 8.007, 18.487], [3.939, 5.072, 19.817], [3.961, 7.579, 15.961], [7.456, 5.795, 22.177], [7.349, 1.76, 17.834], [7.528, 8.368, 19.868], [9.172, 5.75, 18.036], [5.887, 9.613, 19.644], [7.682, 3.195, 19.153], [2.039, 9.557, 19.544], [3.954, 7.228, 23.703], [3.957, 4.423, 23.649], [0.472, 1.519, 17.862], [2.294, 8.757, 16.423], [0.452, 9.669, 23.648], [3.955, 5.797, 22.177], [5.487, 8.917, 16.538], [7.439, 5.591, 20.092], [7.461, 1.982, 23.718], [3.957, 0.55, 22.189], [0.458, 4.425, 23.645], [0.578, 6.872, 18.433], [5.71, 9.636, 21.698], [2.207, 6.916, 21.879], [5.711, 3.132, 23.284], [2.21, 1.664, 21.895], [9.118, 0.648, 18.07], [5.706, 6.91, 21.887], [0.812, 7.392, 16.418], [2.204, 9.64, 21.693], [9.209, 4.389, 21.694], [2.21, 3.136, 23.279], [5.71, 1.661, 21.902], [4.095, 1.364, 17.841], [8.329, 2.55, 16.307], [9.207, 1.665, 21.897], [7.458, 0.547, 22.19], [0.459, 5.538, 20.068], [9.227, 8.213, 18.004], [5.162, 9.798, 14.797], [2.206, 8.38, 23.273], [0.418, 8.34, 19.879], [5.782, 4.231, 19.581], [0.456, 5.799, 22.171], [7.461, 4.422, 23.652], [9.201, 9.64, 21.697], [9.207, 4.438, 19.557], [7.359, 6.96, 18.413], [0.457, 7.229, 23.699], [3.927, 5.945, 17.484], [3.435, 1.871, 15.928], [2.051, 4.115, 19.478], [8.533, 7.166, 13.777], [2.249, 9.56, 14.563], [8.705, 9.043, 12.979], [2.147, 1.345, 13.168], [7.104, 7.701, 16.474], [5.92, 5.456, 18.006], [4.134, 4.543, 16.103], [9.566, 4.244, 14.604], [1.995, 5.355, 17.971], [1.285, 10.161, 17.627], [0.579, 0.285, 14.245], [9.672, 9.444, 14.713], [4.211, 8.406, 13.438], [3.785, 9.941, 17.253], [9.228, 7.618, 15.772], [3.999, 0.977, 14.022], [8.626, 5.259, 13.079]]}, "structure_after_r2SCAN": {"cell_angstrom": [10.5, 10.5, 29.0], "elements": "O O Si O Si O O O O O Si Si O O O O O O O Si O O Si O O O O O Si O O O O Si O Si O Si O O Si O O O Si O O O Si O Si Si Si Si Si O O O O O O O O O Si Si Si Si O Si O Si O O O Hf O O O O O O O Hf Hf O O O O O Hf Hf O O O O O O Hf Hf O O Hf O Hf O O Hf Hf O Hf Hf O O Hf O Hf O O Hf O O O O O O Hf O Hf O O Hf O O O Hf O Hf Hf O O Hf Hf O Sc O Sc O O Sc O O O O O O O Sc O Gd O Gd Sc Sc", "tags": "11101100100001111100010011001010101110101001101101000000001100000111111121221212111222211121221111211111122112211222122221212222112211121122211211111111111111111111", "positions_angstrom": [[2.522, 3.684, 11.99], [10.199, 4.625, 9.516], [1.315, 0.69, 9.345], [2.556, 7.418, 8.752], [1.765, 2.27, 11.87], [4.836, 2.554, 14.032], [2.048, 0.667, 7.925], [3.734, 3.728, 5.991], [10.374, 1.407, 9.104], [0.396, 8.59, 7.707], [4.088, 7.032, 8.401], [5.14, 9.681, 6.872], [4.251, 5.845, 7.314], [5.05, 4.434, 11.346], [5.885, 1.778, 11.21], [9.125, 1.784, 13.784], [0.197, 7.283, 9.913], [0.687, 5.575, 11.764], [7.866, 5.01, 7.602], [4.957, 4.532, 6.676], [5.914, 10.472, 8.074], [8.356, 10.402, 9.124], [1.022, 4.642, 8.565], [4.654, 8.32, 7.611], [0.179, 2.609, 11.917], [6.28, 9.517, 10.36], [7.579, 8.41, 7.903], [7.849, 2.363, 8.341], [9.341, 2.764, 15.118], [9.134, 9.117, 5.83], [10.073, 0.039, 12.297], [1.551, 3.405, 7.653], [7.076, 4.014, 10.008], [1.189, 8.236, 9.055], [7.202, 10.312, 12.604], [10.098, 5.913, 10.555], [4.542, 10.209, 12.231], [7.139, 3.821, 8.421], [3.238, 6.24, 11.742], [9.204, 5.132, 5.459], [2.164, 5.089, 11.304], [6.347, 9.361, 5.797], [3.873, 10.435, 6.199], [2.204, 4.935, 9.664], [5.993, 0.149, 11.576], [7.524, 7.031, 5.716], [5.586, 6.957, 12.346], [8.509, 1.778, 10.91], [2.306, 0.413, 6.341], [1.351, 9.634, 9.861], [7.704, 5.474, 6.054], [7.001, 9.549, 8.897], [0.225, 5.644, 5.847], [2.143, 3.384, 6.111], [7.676, 8.526, 6.277], [5.615, 3.677, 7.892], [6.231, 4.824, 5.647], [2.024, 1.841, 5.608], [4.905, 6.64, 9.744], [2.11, 1.558, 10.454], [0.423, 7.21, 5.391], [0.58, 5.734, 7.44], [1.295, 9.807, 5.675], [1.266, 4.502, 5.282], [0.193, 8.676, 6.115], [4.531, 2.962, 15.558], [4.848, 6.03, 11.265], [8.769, 1.435, 9.326], [8.69, 6.056, 11.224], [9.464, 1.565, 12.19], [7.265, 3.752, 12.591], [6.334, 3.389, 11.336], [9.181, 6.794, 21.744], [0.059, 3.075, 18.854], [7.431, 9.547, 23.518], [5.684, 8.258, 23.138], [2.444, 7.826, 18.342], [2.185, 4.275, 21.554], [2.377, 2.094, 18.446], [3.935, 1.864, 23.576], [0.183, 1.907, 15.756], [3.923, 10.388, 19.781], [5.264, 2.266, 19.036], [9.187, 3.016, 23.142], [0.432, 0.431, 22.044], [5.689, 4.266, 21.557], [0.437, 1.865, 23.571], [6.177, -0.113, 17.664], [0.448, 0.313, 19.865], [7.42, 0.288, 19.93], [9.182, 8.259, 23.136], [9.188, 9.511, 19.386], [3.928, 9.549, 23.512], [7.432, 7.107, 23.564], [5.616, 2.277, 16.62], [5.394, 7.884, 18.381], [3.936, 4.985, 19.678], [3.931, 7.489, 15.87], [7.433, 5.676, 22.038], [7.292, 1.658, 17.777], [7.505, 8.276, 19.724], [9.148, 5.676, 17.918], [5.863, 9.49, 19.518], [7.664, 3.113, 19.063], [2.007, 9.476, 19.428], [3.93, 7.109, 23.564], [3.933, 4.304, 23.51], [0.435, 1.44, 17.783], [2.288, 8.688, 16.333], [0.428, 9.55, 23.508], [3.931, 5.678, 22.038], [5.467, 8.811, 16.437], [7.418, 5.502, 19.967], [7.437, 1.862, 23.579], [3.933, 0.431, 22.05], [0.434, 4.305, 23.505], [0.565, 6.798, 18.33], [5.687, 9.517, 21.559], [2.184, 6.797, 21.74], [5.687, 3.013, 23.144], [2.186, 1.545, 21.756], [9.095, 0.579, 17.986], [5.682, 6.791, 21.748], [0.832, 7.32, 16.33], [2.18, 9.521, 21.554], [9.185, 4.27, 21.554], [2.186, 3.016, 23.14], [5.686, 1.542, 21.763], [4.056, 1.252, 17.765], [8.254, 2.516, 16.278], [9.184, 1.545, 21.758], [7.434, 0.428, 22.051], [0.417, 5.456, 19.946], [9.227, 8.137, 17.903], [5.146, 9.658, 14.7], [2.182, 8.261, 23.133], [0.398, 8.266, 19.762], [5.781, 4.13, 19.456], [0.432, 5.68, 22.032], [7.437, 4.303, 23.512], [9.177, 9.52, 21.558], [9.179, 4.358, 19.426], [7.336, 6.858, 18.291], [0.433, 7.109, 23.56], [3.913, 5.87, 17.421], [3.367, 1.763, 15.886], [2.02, 4.014, 19.36], [8.449, 7.184, 13.66], [2.235, 9.558, 14.516], [8.659, 9.054, 12.912], [2.085, 1.326, 13.139], [7.082, 7.608, 16.384], [5.932, 5.352, 17.89], [4.093, 4.415, 16.056], [9.433, 4.292, 14.616], [1.961, 5.293, 17.872], [1.287, 10.105, 17.513], [0.534, 0.282, 14.221], [9.663, 9.389, 14.648], [4.174, 8.248, 13.326], [3.787, 9.835, 17.151], [9.226, 7.49, 15.664], [3.909, 0.815, 13.987], [8.446, 5.249, 13.037]]}, "run_times": ["melt and quench of 2 cells with the learned potential PET-MAD, 64 runs (164 atoms): 2,049 to 6,253 s each on 4 vCPUs (AMD EPYC, Intel Xeon).", "r²SCAN relaxation in VASP, 128 runs (164 atoms): 1,185 to 4,456 s each on 16 vCPUs (AMD EPYC, Intel Xeon).", "HSE06 single point in VASP, 4 runs (164 atoms): 1,251 to 1,996 s each on 16 vCPUs (AMD EPYC, Intel Xeon)."]}